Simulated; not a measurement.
{"formula": "La2Be2GeO7", "space_group": "P-42_1m", "property": "Bader charges", "method": {"name": "r²SCAN, with Bader's analysis of the density", "program": "our DFT code", "known_error": "In our tests on over 100 crystals, our DFT code's and VASP's mean charges of an element differed by 0.01 e in the median, and by about 0.3 e at most, in perchlorates, where our DFT code's match a calculation with all the electrons."}, "notes": ["Sites are numbered by element in the order of the structure's list, and are given only where an element's atoms differ by 0.05 e or more.", "A Bader charge is not an oxidation state: in a salt it's usually smaller, and in an alloy it also counts how the atoms share the space.", "Our own script averages the atoms' charges, and gives any maximum of the density on a bond between two like atoms of a non-metal or metalloid to those atoms.", "The remaining notes are on the crystal's structure and ground state.", "The gap in r²SCAN is typically 20 to 30% too narrow, by our tests."], "structure": {"cell": {"a": 7.682, "c": 4.959}, "sites": [["La", "4e", 0.1608, 0.6608, 0.498], ["Be", "4e", 0.3672, 0.8672, 0.0372], ["Ge", "2a", 0, 0, 0], ["O", "2c", 0, 0.5, 0.8357], ["O", "4e", 0.3577, 0.8577, 0.7191], ["O", "8f", 0.077, 0.1735, 0.803]], "relaxed_in": "r²SCAN", "starting_structure": "a measured one from the Crystallography Open Database"}, "values": {"mean_charges_e": {"La": 2.2, "Be": 1.76, "Ge": 2.47, "O": -1.48}, "charges_of_unlike_sites_e": {"O1": -1.6, "O2": -1.52, "O3": -1.44}, "mean_basin_volumes_Å3": {"La": 18.0, "Be": 1.4, "Ge": 7.5, "O": 14.3}}, "ground_state": {"method": "r²SCAN", "program": "our DFT code", "energy_above_hull_meV_per_atom": 0, "magnetic_order": "none"}, "run_times": {"this_property": ["Our DFT code, r²SCAN single point with Bader charges (24 atoms, 128 k-points): 43 s on 4 vCPUs (AMD EPYC)."]}}